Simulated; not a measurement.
{"formula": "C13H20N2O", "space_group": "P-1", "property": "orbital make-up of the electronic states", "method": {"name": "r²SCAN+rVV10, with Löwdin's projections of the states", "program": "our DFT code", "known_error": "In our tests on 61 crystals, our DFT code and VASP agreed within 0.05 eV on a centre and 1 point on a share nine times in ten, but another choice of orbitals often changes a share by 10 to 60% of itself, and typically moves a centre by 0.1 eV, or by 0.3 for an early metal's d and 0.7 for a metal's p."}, "notes": ["Our DFT code projects the states on free atoms' orbitals, made orthogonal by Löwdin's method, and our own script averages over energy, so counts and shares are approximate.", "A shell's centre is the mean energy of the middle 80% of its filled states, over all its element's atoms, and its marks are the means around their 10% and 90% points. Its count includes its share of the bonds, so a formally empty shell has one too.", "Energies are from the valence-band top, and states are counted down to −12 eV. A shell may have gaps between its marks, so its centre is a mean and needn't be a level. Weight in a distant band can pull a mark far out, and the centre too.", "The shares of the highest filled and the lowest empty state are means over any states that are degenerate with them. Those within 0.3 eV can differ, since a flatter band nearby can outweigh that state.", "The rest of the states lies in shells that aren't named, such as most elements' outer s, or in no orbital, as between the atoms.", "The remaining notes are on the crystal's structure and ground state.", "In a crystal of molecules, the gap in r²SCAN+rVV10 was typically 35 to 45% narrower than by G₀W₀ in our tests."], "caution": "Some of these results are doubtful; see the notes after them.", "structure": {"cell": {"a": 6.942, "b": 8.027, "c": 10.861, "alpha": 89.12, "beta": 87.48, "gamma": 67.04}, "sites": [["C", "2i", 0.096, 0.2055, 0.2237], ["C", "2i", 0.1454, 0.7056, 0.7964], ["C", "2i", 0.1772, 0.6053, 0.9201], ["C", "2i", 0.1994, 0.2007, 0.4363], ["C", "2i", 0.2024, 0.3397, 0.2365], ["C", "2i", 0.1994, 0.3736, 0.3754], ["C", "2i", 0.2043, 0.8081, 0.2443], ["C", "2i", 0.2061, 0.9217, 0.3525], ["C", "2i", 0.2297, 0.8514, 0.8047], ["C", "2i", 0.2637, 0.5712, 0.6937], ["C", "2i", 0.2653, 0.9331, 0.9078], ["C", "2i", 0.3328, 0.0709, 0.8671], ["C", "2i", 0.3373, 0.0689, 0.7401], ["H", "2i", 0.0769, 0.8745, 0.183], ["H", "2i", 0.0598, 0.4899, 0.4044], ["H", "2i", 0.081, 0.6926, 0.9946], ["H", "2i", 0.0857, 0.2262, 0.514], ["H", "2i", 0.1252, 0.4639, 0.1849], ["H", "2i", 0.137, 0.4872, 0.9151], ["H", "2i", 0.1672, 0.1151, 0.1456], ["H", "2i", 0.1956, 0.6838, 0.2798], ["H", "2i", 0.2147, 0.4575, 0.6941], ["H", "2i", 0.2409, 0.6332, 0.6024], ["H", "2i", 0.2436, 0.8974, 1.0019], ["H", "2i", 0.2648, 0.9062, 0.6132], ["H", "2i", 0.3412, 0.5585, 0.9439], ["H", "2i", 0.3529, 0.7728, 0.1916], ["H", "2i", 0.3347, 0.3999, 0.4019], ["H", "2i", 0.3535, 0.1162, 0.4694], ["H", "2i", 0.3634, 0.2763, 0.1995], ["H", "2i", 0.3757, 0.1585, 0.9245], ["H", "2i", 0.3833, 0.1483, 0.6731], ["H", "2i", 0.4312, 0.5168, 0.7094], ["O", "2i", 0.2689, 0.8473, 0.4526], ["N", "2i", 0.15, 0.1012, 0.3386], ["N", "2i", 0.2755, 0.9356, 0.7035]], "relaxed_in": "r²SCAN+rVV10", "starting_structure": "a measured one from the Crystallography Open Database"}, "values": {"filled_shells": {"C 2p": {"electrons_per_atom": 2.9, "centre_eV": -5.09, "lower_mark_eV": -8.9, "upper_mark_eV": -1.8}, "H 1s": {"electrons_per_atom": 0.7, "centre_eV": -5.66, "lower_mark_eV": -9.9, "upper_mark_eV": -3.1}, "O 2p": {"electrons_per_atom": 4.7, "centre_eV": -3.4, "lower_mark_eV": -7.3, "upper_mark_eV": -1.2}, "N 2p": {"electrons_per_atom": 3.5, "centre_eV": -5.6, "lower_mark_eV": -10.2, "upper_mark_eV": -1.0}}, "shares_within_0.3_eV_of_the_valence_band_top_percent": {"C 2p": 95, "N 2p": 2, "H 1s": 1, "O 2p": 1, "the rest": 2}, "shares_within_0.3_eV_of_the_conduction_band_bottom_percent": {"C 2p": 48, "O 2p": 17, "H 1s": 14, "N 2p": 12, "the rest": 9}, "shares_of_the_highest_filled_state_percent": {"C 2p": 98, "H 1s": 1, "the rest": 1}, "shares_of_the_lowest_empty_state_percent": {"C 2p": 48, "O 2p": 18, "H 1s": 15, "N 2p": 10, "the rest": 9}}, "ground_state": {"method": "r²SCAN+rVV10", "program": "our DFT code", "energy_above_hull_meV_per_atom": 108, "magnetic_order": "none"}, "notes_on_the_results": {"notes": ["What a shell has below the lowest energy that is counted, as in the 2s bands of N, O and F, is left out, so its count can be short. That limit may run through a band here, so the marks and centres of N 2p may depend on it.", "The remaining notes are on the crystal's structure and ground state.", "Its volume ends 6% smaller than in the measured structure from which it began. The calculation leaves out thermal and zero-point expansion."]}, "run_times": {"this_property": ["Our DFT code, r²SCAN+rVV10 single point with density of states (72 atoms, 48 k-points, 360-point k-mesh for the density of states): 2.3 min on 16 vCPUs (AMD EPYC)."]}}